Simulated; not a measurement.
{"formula": "BaCa2IrO5", "space_group": "Immm", "property": "relaxed structure and formation energy", "method": {"name": "r²SCAN", "program": "our DFT code", "known_error": "On oxides and halides in our tests, it missed measured formation enthalpies by 0.07 eV per atom and volumes by 1% on average. Its competing phases and elements may have used any of our builds. Put on one zero, their energies agreed within 0.13 meV per atom in nine of ten, but about one magnetic run in fifty ended in another state."}, "notes": ["A learned potential took the relaxation's first steps, and DFT finished it. No distortion of lower symmetry was looked for, except any that an order of spins or orbitals brings, so the crystal may be unstable against one.", "The values with spin–orbit coupling rest on a further run, with no atom moved. All the others leave it out. In our tests on six compounds, our DFT code and VASP differed by 0.01 eV per atom on average in the coupling's effect on the formation energy.", "The hull is built from a list of measured and predicted phases of these elements, in the same method. Most of those were relaxed by a learned potential and then loosely by DFT, which in a few left the potential's cell as it was.", "In our tests the cohesive energies of 22 transition metals missed by 0.4 eV per atom on average, and a compound carries its elements' errors in proportion.", "The states at the Fermi level are averaged over about 0.1 eV.", "A label such as O1 counts that element's sites, in the structure's order.", "The formation energy is relative to bcc Ba, fcc Ca, fcc Ir and O₂ molecules.", "Our list of phases has no other structure of this formula, so none was compared."], "structure": {"cell": {"a": 3.791, "b": 5.825, "c": 11.329}, "sites": [["Ba", "2a", 0, 0, 0], ["Ca", "4j", 0.5, 0, 0.2851], ["Ir", "2c", 0.5, 0.5, 0], ["O", "2d", 0.5, 0, 0.5], ["O", "8l", 0, 0.2341, 0.364]], "relaxed_in": "r²SCAN", "before_relaxation": {"source": "a calculated one from the Alexandria database", "space_group": "Immm", "cell": {"a": 3.849, "b": 5.879, "c": 11.424}, "sites": [["Ba", "2a", 0, 0, 0], ["Ca", "4j", 0.5, 0, 0.2851], ["Ir", "2c", 0.5, 0.5, 0], ["O", "2d", 0.5, 0, 0.5], ["O", "8l", 0, 0.2342, 0.3637]]}}, "values": {"formation_energy_eV_per_atom": -2.438, "energy_above_hull_meV_per_atom": 52, "cohesive_energy_eV_per_atom": 5.5, "band_gap_eV": 0.0, "states_at_fermi_level_per_eV_per_atom": 0.21, "unenhanced_sommerfeld_coefficient_mJ_per_K2_per_mol_of_atoms": 0.48, "density_g_per_cm3": 6.5, "volume_Å3_per_atom": 13.9, "magnetic_order": "none", "formation_energy_with_spin_orbit_eV_per_atom": -2.451, "band_gap_with_spin_orbit_eV": 0.0, "states_at_fermi_level_with_spin_orbit_per_eV_per_atom": 0.26, "dimensions_of_bonding": 3, "is_polar": false, "nearest_neighbours_Å": {"Ir–O": 1.9, "Ca–O": 2.29, "Ba–O": 2.89}, "neighbours": {"Ba": "10 O (8 at 2.89 and 2 at 2.91 Å)", "Ca": "7 O (2 at 2.29, 1 at 2.43 and 4 at 2.50 Å)", "Ir": "6 O (2 at 1.90 and 4 at 2.06 Å) [IrO₆ octahedron, angles 83 to 97°]", "O1": "2 Ir at 1.90 Å (180° apart), 2 Ca at 2.43 Å and 2 Ba at 2.91 Å", "O2": "1 Ir at 2.06 Å, 3 Ca (1 at 2.29 and 2 at 2.50 Å) and 2 Ba at 2.89 Å"}, "shortest_distances_of_other_pairs_Å": {"Ca–Ir": 3.09, "Ba–Ir": 3.47, "Ca–Ca": 3.56, "Ba–Ca": 3.75, "Ba–Ba": 3.79, "Ir–Ir": 3.79}, "lowest_mixture_of_other_formulas": [{"formula": "Ba2CaIrO6", "space_group": "Fm-3m", "share_of_atoms": 0.556, "formation_energy_eV_per_atom": -2.393, "structure_is_from": "the Materials Project"}, {"formula": "CaO", "space_group": "Fm-3m", "share_of_atoms": 0.254, "formation_energy_eV_per_atom": -3.219, "structure_is_from": "the Materials Project"}, {"formula": "Ca5Ir3O12", "space_group": "P-62m", "share_of_atoms": 0.159, "formation_energy_eV_per_atom": -2.159, "structure_is_from": "OQMD"}, {"formula": "Ir", "share_of_atoms": 0.032}], "energy_above_that_mixture_meV_per_atom": 52}, "notes_on_the_results": {"notes": ["Through its 10 O, Ba shares faces with 2 Ba, 4 Ca and 4 Ir, edges with 4 Ca, and corners with 2 Ba and 8 Ca. Through its 7 O, Ca shares faces with 2 Ba and 2 Ir, edges with 2 Ba and 6 Ca, and corners with 4 Ba, 1 Ca and 2 Ir. Through its 6 O, Ir shares faces with 4 Ba and 4 Ca, and corners with 4 Ca and 2 Ir (Ir–O–Ir 180°).", "Weak moments appear on a coarse mesh of k-points, but the finest leaves only a net 0.10 μB in its cell of 9 atoms, which counts as a trace."]}, "run_times": {"relaxation_and_ground_state": ["The learned potential PET-MAD, first guess at the structure, which DFT may not use (9 atoms): 12 s on 4 vCPUs (AMD EPYC).", "Our DFT code, r²SCAN single point, 9 runs: from 7 s (9 atoms, 135 k-points, light settings) to 20 s (18 atoms, 72 k-points, spin-polarised, light settings) on 4 vCPUs (AMD EPYC), summing to 2.0 min.", "Our DFT code, r²SCAN single point, 6 runs (spin-polarised): from 9 s (18 atoms, 72 k-points, light settings) to 27 s (36 atoms, 60 k-points, light settings) on 16 vCPUs (AMD EPYC), summing to 96 s.", "Our DFT code, r²SCAN relaxation, 3 runs (9 atoms, 320 k-points): from 11 s (4 steps) to 17 s (spin-polarised, 5 steps) on 16 vCPUs (AMD EPYC), summing to 41 s.", "Our DFT code, r²SCAN single point with band energies (9 atoms, 432 k-points, bands at 249 k-points): 13 s on 16 vCPUs (AMD EPYC).", "Our DFT code, r²SCAN single point with density of states (9 atoms, 135 k-points, 1,080-point k-mesh for the density of states): 11 s on 4 vCPUs (AMD EPYC).", "Our DFT code, r²SCAN+SOC single point with density of states (9 atoms, 135 k-points, 1,080-point k-mesh for the density of states): 20 s on 16 vCPUs (AMD EPYC).", "Together these used 55 vCPU-minutes."]}}